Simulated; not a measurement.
{"formula": "Zr3Ir2Cu", "space_group": "Cmmm", "property": "Mössbauer parameters", "of": {"nucleus": "193Ir"}, "method": {"name": "r²SCAN", "program": "dft", "known_error": "These runs use's own PAW data, which differ from the ground state's."}, "notes": ["Spin–orbit coupling is left out, which can move the gradients at and beside Ir. In our tests it moved some heavy elements' by next to nothing, and Bi's in Bi₂Se₃ by over half."], "caution": "Some of these results are doubtful; see the notes after them.", "values": {"sites": {"Ir1": {"isomer_shift_mm_per_s": 1.4, "quadrupole_splitting_mm_per_s": 0.25}, "Ir2": {"isomer_shift_mm_per_s": 2.16, "quadrupole_splitting_mm_per_s": 3.04, "Vzz_1e21_V_per_m2": 19.6, "asymmetry": 0.2, "Vzz_axis": "along c"}, "Ir3": {"isomer_shift_mm_per_s": 1.78, "quadrupole_splitting_mm_per_s": -2.48, "Vzz_1e21_V_per_m2": -16.1, "asymmetry": 0.03, "Vzz_axis": "along c"}}, "mean_isomer_shift_mm_per_s": 1.78}, "structure": {"cell": {"a": 4.616, "b": 13.912, "c": 6.606}, "sites": [["Zr", "4k", 0, 0, 0.2522], ["Zr", "8n", 0, 0.3333, 0.2504], ["Ir", "2b", 0.5, 0, 0], ["Ir", "2c", 0.5, 0, 0.5], ["Ir", "4i", 0, 0.1638, 0], ["Cu", "4j", 0, 0.174, 0.5]], "relaxed_in": "r²SCAN", "starting_structure": "a calculated one from the Alexandria database"}, "ground_state": {"method": "r²SCAN", "program": "dft", "energy_above_hull_meV_per_atom": 96, "magnetic_order": "none"}, "notes_on_the_results": {"notes": ["The parameters are for atoms at rest. Velocities are for the γ ray of 73 keV. The splitting has the sign of eQVzz, for the ground level's tabulated quadrupole moment Q of +751 mb (Stone, IAEA, INDC(NDS)-0833, 2021). A site's number counts its element's sites in the structure's order.", "At Ir1, a coarser mesh of k-points changes the quadrupole splitting by 0.08 mm/s.", "So its gradient, in 10²¹ V/m², isn't given as a value: Vzz = +1.46 along c and η = 0.88.", "By Löwdin's projections in the DFT code, Ir1's d orbitals hold 8.06 electrons, and dxy + dx²−y² − (dxz + dyz)/2 − dz² is +0.01, with z along the axis of Vzz; Ir2's d orbitals hold 7.97 electrons, and dxy + dx²−y² − (dxz + dyz)/2 − dz² is −0.04, with z along the axis of Vzz; Ir3's d orbitals hold 8.02 electrons, and dxy + dx²−y² − (dxz + dyz)/2 − dz² is +0.04, with z along the axis of Vzz. These counts move charge from anions to cations, so they compare only between sites with like neighbours, and to about 0.03 electron. A positive imbalance makes Vzz more positive, but uneven p orbitals, which aren't counted, often outweigh it.", "The isomer shift is against Ir metal, from the density at the nucleus by a straight line that is fitted to the measured shifts of 7 sites. So few sites make the known error itself unsure, and five of them are complex ions, which we calculated in salts of our own choice."]}, "run_times": {"this_property": ["r²SCAN single point with electric field gradients (12 atoms, 900 k-points): 72 s on 4 vCPUs (Intel Xeon).", "r²SCAN single point with electric field gradients on a coarser k-mesh as a check (12 atoms, 432 k-points): 36 s on 4 vCPUs (Intel Xeon).", "r²SCAN single point (12 atoms, 432 k-points): 20 s on 16 vCPUs (Intel Xeon).", "Together these used 13 vCPU-minutes."]}}